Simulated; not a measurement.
{"formula": "Cs3AcPu2S6", "space_group": "C2/m", "property": "orbital make-up of the electronic states", "method": {"name": "r²SCAN+rVV10, with Löwdin's projections of the states", "program": "our DFT code", "known_error": "In our tests on 61 crystals, our DFT code and VASP agreed within 0.05 eV on a centre and 1 point on a share nine times in ten, but another choice of orbitals often changes a share by 10 to 60% of itself, and typically moves a centre by 0.1 eV, or by 0.3 for an early metal's d and 0.7 for a metal's p."}, "notes": ["Our DFT code projects the states on free atoms' orbitals, made orthogonal by Löwdin's method, and our own script averages over energy, so counts and shares are approximate.", "A shell's centre is the mean energy of the middle 80% of its filled states, over all its element's atoms, and its marks are the means around their 10% and 90% points. Its count includes its share of the bonds, so a formally empty shell has one too.", "Energies are from the valence-band top, and states are counted down to −12 eV, or −17 for Cs 5p, Ac 6d, Pu 6d and S 3p. A shell may have gaps between its marks, so its centre is a mean and needn't be a level. Weight in a distant band can pull a mark far out, and the centre too.", "In reality the 5f states of Pu are much changed by spin–orbit coupling and by correlation, which are left out, so their figures are only a rough guide.", "The shares of the highest filled and the lowest empty state are means over any states that are degenerate with them. Those within 0.3 eV can differ, since a flatter band nearby can outweigh that state.", "The rest of the states lies in shells that aren't named, such as most elements' outer s, or in no orbital, as between the atoms. Most metals' empty p shells aren't projected on, so their neighbours' counts and shares take in part of that weight.", "The empty d shell of Cs isn't projected on, so the other atoms' shares take in part of that weight.", "The d shells of Ac and Pu are wide enough to take in part of the neighbours' states, so their weight in the filled states can be too high.", "The f shell of Ac is empty in the free atom, so its count is mixed in from other states, and its weight in the filled states depends much on the projection.", "These states are calculated without spin–orbit coupling, which would split Cs 5p.", "The remaining notes are on the crystal's structure and ground state.", "A partly filled 5f shell has several states in r²SCAN, and a calculation can end in one that is up to 0.1 eV per atom above the lowest, with another gap and another ranking of the magnetic orders.", "r²SCAN puts the filled 5f levels of plutonium too high and the empty ones too low, so the real gap may be much wider than r²SCAN's.", "r²SCAN+rVV10 can choose the wrong magnetic order, or give one to a crystal that really has none."], "caution": "The crystal's structure or ground state is in some doubt; see the notes after the results.", "structure": {"cell": {"a": 7.397, "b": 12.811, "c": 8.389, "beta": 107.14}, "sites": [["Cs", "2a", 0, 0, 0], ["Cs", "4g", 0, 0.3359, 0], ["Ac", "2d", 0, 0.5, 0.5], ["Pu", "4h", 0, 0.1669, 0.5], ["S", "4i", 0.2139, 0, 0.6866], ["S", "8j", 0.2369, 0.3258, 0.6878]], "relaxed_in": "r²SCAN+rVV10", "starting_structure": "a calculated one from the Alexandria database"}, "values": {"filled_shells": {"Cs 5p": {"electrons_per_atom": 5.9, "centre_eV": -9.18, "lower_mark_eV": -9.6, "upper_mark_eV": -9.0}, "Ac 6d": {"electrons_per_atom": 1.7, "centre_eV": null, "lower_mark_eV": null, "upper_mark_eV": -2.1}, "Ac 5f": {"electrons_per_atom": 0.4, "centre_eV": -2.93, "lower_mark_eV": -9.7, "upper_mark_eV": -1.6}, "Pu 6d": {"electrons_per_atom": 2.0, "centre_eV": null, "lower_mark_eV": null, "upper_mark_eV": -2.3}, "Pu 5f": {"electrons_per_atom": 5.3, "centre_eV": -0.62, "lower_mark_eV": -2.1, "upper_mark_eV": 0.0}, "S 3p": {"electrons_per_atom": 4.8, "centre_eV": -2.56, "lower_mark_eV": -3.6, "upper_mark_eV": -1.8}}, "shares_within_0.3_eV_of_the_valence_band_top_percent": {"Pu 5f": 93, "S 3p": 5, "Ac 6d": 1, "Pu 6d": 1, "the rest": 1}, "shares_within_0.3_eV_of_the_conduction_band_bottom_percent": {"Pu 5f": 88, "S 3p": 6, "Pu 6d": 2, "Ac 6d": 2, "the rest": 3}, "shares_of_the_highest_filled_state_percent": {"Pu 5f": 98, "S 3p": 1}, "shares_of_the_lowest_empty_state_percent": {"Pu 5f": 92, "S 3p": 3, "Pu 6d": 2, "Ac 6d": 2, "the rest": 2}}, "ground_state": {"method": "r²SCAN+rVV10", "program": "our DFT code", "energy_above_hull_meV_per_atom": 10, "magnetic_order": "antiferromagnetic"}, "notes_on_the_results": {"notes": ["Part of Ac 6d lies far down, among the s bands, which pull its lower mark down to −12.4 eV, and can pull its centre too, which comes out at −4.33 eV, so neither is given as a value.", "Part of Pu 6d lies far down, among the s bands, which pull its lower mark down to −12.4 eV, and can pull its centre too, which comes out at −4.78 eV, so neither is given as a value.", "The highest energy at which Cs 5p holds most of the states is −8.83 eV, and the next band begins 4.70 eV above that.", "The remaining notes are on the crystal's structure and ground state.", "The ground state's moments on plutonium are the spins alone, without the orbital moments that spin–orbit coupling brings. The real moments on plutonium, and their order, may be quite different, or they may vanish.", "In its magnetic order, a distortion shifts atoms by up to 0.02 Å, which is averaged out in the structure that is given."]}, "run_times": {"this_property": ["Our DFT code, r²SCAN+rVV10 single point with density of states, with its SCF unconverged (48 atoms, 36 k-points, 140-point k-mesh for the density of states, spin-polarised): 47 min on 16 vCPUs (Intel Xeon).", "Our DFT code, r²SCAN+rVV10 single point with density of states (48 atoms, 36 k-points, 140-point k-mesh for the density of states, spin-polarised): 68 min on 32 vCPUs (Intel Xeon).", "Together these used 49 vCPU-hours."]}}